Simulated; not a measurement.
{"material": "MoP on GaN(0001)", "family": "contacts to nitride semiconductors", "design": {"semiconductor": "GaN", "face": "(0001)", "contact": "MoP"}, "name": "MoP on GaN(0001)", "semiconductor": "GaN", "semiconductor_face": "(0001)", "contact": "MoP", "contact_structure": "relaxed from COD 1539074", "contact_space_group": "P-6m2", "spin": "none, so any magnetic order is left out", "terminating_element": null, "segregated_element": null, "method": "Periodic cells of alternating semiconductor and contact, each with two interfaces and its own orientation of the contact, which takes the strain. The learned potential PET-MAD chose each cell's endings and arrangement. Our DFT code then relaxed all but the semiconductor's middle in r²SCAN (PAW, 480 eV). A barrier joins r²SCAN's Fermi level to the bulk's HSE06 band edges through the electrostatic potential in that middle, with spin–orbit coupling in the valence edge. It is the named face's, and the interface energy is the mean of that face's and the opposite one's. The interface energy is against the bulk semiconductor and the strained contact, whose strain energy is the learned potential's, at the chemical potentials given, which are in the middle of any range that is left free, and against the pure element for any added atoms. That with no reservoir has each cell at the potentials that favour it least, of those that the two crystals allow. A relaxation has settled once its forces are under 0.12 eV/Å and the next step promises under 0.03 eV, or once they are under 0.35 eV/Å and two steps have gained under 0.03 eV.", "check_against_measurements": {"summary": "This method failed its comparison with measurements on such contacts. Against published electron barriers of 13 contacts on GaN and AlN, it was 1.16 eV off (root mean square), though studies of n-type and p-type layers differ by more than that among themselves. Within one study, the difference between two contacts was 1.00 eV off, which is worse than the 0.42 eV of predicting none. AlGaN₂, BN, most compounds and interface energies are unchecked. That comparison came before the search was made to favour stoichiometric faces, and a rerun of most of its cases was still worse than predicting none. The calculated gaps of GaN and AlN are 3.15 and 5.61 eV, against a measured 3.43 (Liu et al., MRS Proceedings) and 6.02 (Physical Review B 82, 075208, 2010). So these values are this method's, and aren't known to be a real contact's.", "properties": {}}, "notes": ["with one cell, the barrier is that of the arrangement found, and another search could give a different one", "on this polar face the barrier is rough, as the potential's slope in the semiconductor's middle is followed in a straight line to the face", "every interface is clean and at 0 K; the search lets the outer 3 to 4 Å of each crystal mix, which for a reactive metal can take up most or all of the contact, as that may be only 11 Å thick", "the search is short and can miss the lowest arrangement, and the barriers have no image lowering or band bending", "the k-mesh is shifted to leave out the zone's centre, so states at a band's very edge aren't sampled; a negative barrier means that the Fermi level lies in the band, and its size is rough", "VASP supplied the band edges' small steps from the k-mesh to the true extrema, and the spin–orbit shift", "in choosing the cells, any more or less N than a stoichiometric face has was priced at whichever end of the semiconductor's range of chemical potentials favours it least", "the search could add or remove outer atoms, so the element that meets the contact needn't be the one that usually ends this face"], "electron_barrier_eV": 0.92, "hole_barrier_eV": 2.24, "hse06_band_gap_eV": 3.15, "interface_energy_J_per_m2": 1.22, "interface_energy_with_no_reservoir_J_per_m2": 1.87, "values_are": "means over the cells", "cells_without_a_result": 0, "barrier_standard_error_eV": 0.27, "barrier_standard_error_is": "from the 0.27 eV by which such a contact's cells usually scatter", "chemical_potentials_against_the_elements_eV": {"Ga": -0.65, "N": -0.65, "Mo": -0.71, "P": -0.71}, "cells": [{"contact_face": "(0001)", "contact_strains_percent": [-1.4, -1.4], "area_angstrom2": 26.4, "formula": "Ga27Mo12N27P15", "electron_barrier_eV": 0.92, "hole_barrier_eV": 2.24, "interface_energy_J_per_m2": 1.22, "rough_electron_barrier_at_the_opposite_face_eV": -1.31, "k_mesh": [6, 6, 1], "largest_force_eV_per_angstrom": 0.045, "relaxation_settled": true, "thickest_mixed_layer_angstrom": 0.0, "contact_atoms": 27, "contact_atoms_over_3.6_angstrom_from_the_semiconductors": 21, "structure_from_the_learned_potential": {"lattice_angstrom": [[0.0, 5.523, 0.0], [-4.783, -2.761, 0.0], [-0.005, 1.841, 38.276]], "species": ["P", "P", "P", "Mo", "Mo", "Mo", "P", "P", "P", "N", "N", "N", "Ga", "Ga", "Ga", "N", "N", "N", "Ga", "Ga", "Ga", "N", "N", "N", "Ga", "Ga", "Ga", "N", "N", "N", "Ga", "Ga", "Ga", "N", "N", "N", "Ga", "Ga", "Ga", "N", "N", "N", "Ga", "Ga", "Ga", "N", "N", "N", "Ga", "Ga", "Ga", "N", "N", "N", "Ga", "Ga", "Ga", "N", "N", "N", "Ga", "Ga", "Ga", "P", "P", "P", "Mo", "Mo", "Mo", "P", "P", "P", "Mo", "Mo", "Mo", "P", "P", "P", "Mo", "Mo", "Mo"], "cartesian_positions_angstrom": [[0.007, 0.003, -15.617], [-3.181, 0.003, -15.617], [-1.587, 2.764, -15.617], [-1.587, 0.92, -13.985], [-3.181, -1.841, -13.985], [0.007, 3.682, -13.985], [-1.587, 2.761, -12.503], [-3.181, -0.001, -12.503], [0.007, -0.001, -12.503], [-4.774, 2.76, -10.741], [-3.179, -0.001, -10.741], [-1.586, 2.76, -10.741], [-1.586, -0.921, -10.037], [-3.18, 1.84, -10.037], [-4.774, -0.921, -10.037], [-1.589, -0.919, -8.133], [-3.184, 1.841, -8.133], [-4.779, -0.919, -8.133], [-4.778, -2.76, -7.438], [-1.59, 2.763, -7.438], [-3.184, 0.001, -7.438], [-3.186, 0.001, -5.525], [0.002, 0.0, -5.525], [-1.592, 2.762, -5.525], [0.002, 1.842, -4.847], [-1.592, -0.92, -4.847], [-3.186, 1.842, -4.847], [0.0, 1.841, -2.917], [-1.594, -0.92, -2.917], [-3.188, 1.841, -2.917], [-3.188, 0.0, -2.277], [0.0, 0.0, -2.277], [-1.594, 2.761, -2.277], [-3.188, 0.0, -0.32], [0.0, 0.0, -0.32], [-1.594, 2.761, -0.32], [0.0, 1.841, 0.32], [-1.594, -0.92, 0.32], [-3.188, 1.841, 0.32], [0.0, 1.841, 2.277], [-1.594, -0.92, 2.277], [-3.188, 1.841, 2.277], [-3.188, 0.0, 2.917], [0.0, 0.0, 2.917], [-1.594, 2.761, 2.917], [-3.191, 0.0, 4.878], [-0.002, -0.002, 4.878], [-1.595, 2.761, 4.878], [-0.001, 1.84, 5.501], [-1.596, -0.92, 5.501], [-3.189, 1.841, 5.501], [-3.192, 1.84, 7.47], [-1.597, -0.921, 7.47], [-0.003, 1.84, 7.47], [-1.597, 2.761, 8.08], [-0.003, 0.0, 8.08], [-3.191, -0.0, 8.08], [-3.193, -0.0, 10.057], [-0.006, -0.001, 10.057], [-1.599, 2.76, 10.057], [-3.193, 1.841, 10.677], [-1.599, -0.922, 10.677], [-0.004, 1.84, 10.677], [-1.593, 4.603, 13.071], [-4.781, -0.919, 13.071], [-3.187, 1.842, 13.071], [-4.782, 2.764, 14.636], [-1.593, 2.764, 14.636], [-3.188, 0.002, 14.636], [-3.188, 1.845, 16.237], [-1.594, -0.916, 16.237], [-4.782, -0.916, 16.237], [-3.188, 0.004, 17.854], [-4.782, -2.757, 17.854], [-1.594, 2.766, 17.854], [-1.593, -0.916, 19.456], [-3.187, 1.845, 19.456], [-4.781, -0.916, 19.456], [-3.187, 0.003, 21.074], [-4.781, -2.758, 21.074], [-1.593, 2.765, 21.074]]}, "structure_relaxed_in_r2scan": {"lattice_angstrom": [[0.0, 5.523, 0.0], [-4.783, -2.761, 0.0], [-0.001, 1.843, 38.216]], "species": ["P", "P", "P", "Mo", "Mo", "Mo", "P", "P", "P", "N", "N", "N", "Ga", "Ga", "Ga", "N", "N", "N", "Ga", "Ga", "Ga", "N", "N", "N", "Ga", "Ga", "Ga", "N", "N", "N", "Ga", "Ga", "Ga", "N", "N", "N", "Ga", "Ga", "Ga", "N", "N", "N", "Ga", "Ga", "Ga", "N", "N", "N", "Ga", "Ga", "Ga", "N", "N", "N", "Ga", "Ga", "Ga", "N", "N", "N", "Ga", "Ga", "Ga", "P", "P", "P", "Mo", "Mo", "Mo", "P", "P", "P", "Mo", "Mo", "Mo", "P", "P", "P", "Mo", "Mo", "Mo"], "cartesian_positions_angstrom": [[-0.0, 0.003, -15.607], [-3.189, 0.003, -15.607], [-1.594, 2.765, -15.607], [-1.591, 0.922, -13.971], [-3.186, -1.839, -13.971], [0.003, 3.683, -13.971], [-1.591, 2.763, -12.515], [-3.186, 0.002, -12.515], [0.003, 0.002, -12.515], [-4.776, 2.76, -10.734], [-3.182, -0.001, -10.734], [-1.588, 2.76, -10.734], [-1.588, -0.921, -10.058], [-3.182, 1.84, -10.058], [-4.776, -0.921, -10.058], [-1.59, -0.921, -8.132], [-3.184, 1.84, -8.132], [-4.778, -0.921, -8.132], [-4.779, -2.762, -7.456], [-1.59, 2.761, -7.456], [-3.184, -0.0, -7.456], [-3.187, 0.0, -5.522], [0.002, 0.0, -5.522], [-1.593, 2.762, -5.522], [0.002, 1.841, -4.859], [-1.593, -0.92, -4.859], [-3.187, 1.841, -4.859], [0.0, 1.841, -2.917], [-1.594, -0.92, -2.917], [-3.188, 1.841, -2.917], [-3.188, 0.0, -2.277], [0.0, 0.0, -2.277], [-1.594, 2.761, -2.277], [-3.188, 0.0, -0.32], [0.0, 0.0, -0.32], [-1.594, 2.761, -0.32], [0.0, 1.841, 0.32], [-1.594, -0.92, 0.32], [-3.188, 1.841, 0.32], [0.0, 1.841, 2.277], [-1.594, -0.92, 2.277], [-3.188, 1.841, 2.277], [-3.188, 0.0, 2.917], [0.0, 0.0, 2.917], [-1.594, 2.761, 2.917], [-3.188, 0.0, 4.862], [0.0, 0.001, 4.862], [-1.594, 2.762, 4.862], [0.0, 1.841, 5.511], [-1.594, -0.92, 5.511], [-3.188, 1.841, 5.511], [-3.188, 1.842, 7.456], [-1.594, -0.92, 7.456], [0.0, 1.842, 7.456], [-1.594, 2.762, 8.105], [0.0, 0.001, 8.105], [-3.188, 0.001, 8.105], [-3.188, 0.001, 10.051], [0.001, 0.001, 10.051], [-1.593, 2.763, 10.051], [-3.187, 1.842, 10.713], [-1.593, -0.919, 10.713], [0.001, 1.842, 10.713], [-1.596, 4.608, 13.07], [-4.785, -0.915, 13.07], [-3.191, 1.846, 13.07], [-4.782, 2.765, 14.626], [-1.594, 2.765, 14.626], [-3.188, 0.004, 14.626], [-3.191, 1.846, 16.224], [-1.596, -0.915, 16.224], [-4.785, -0.915, 16.224], [-3.187, 0.004, 17.829], [-4.782, -2.758, 17.829], [-1.593, 2.765, 17.829], [-1.594, -0.916, 19.424], [-3.188, 1.845, 19.424], [-4.783, -0.916, 19.424], [-3.187, 0.004, 21.032], [-4.781, -2.758, 21.032], [-1.593, 2.765, 21.032]]}}], "notes_on_the_results": {"notes": ["the search could add or remove atoms at the chemical potentials given, as if from a reservoir, and the interface energy includes what that gained; had the two crystals been their only source, with pure elements left over, the same cells would give 1.87 J/m², or less if those elements reacted in turn"]}, "run_times": ["structure search with the learned potential PET-MAD, 3 runs (81 to 187 atoms): 293 to 956 s each on 16 vCPUs (AMD EPYC, Intel Xeon).", "r²SCAN relaxation in our DFT code (81 atoms): 191 s on 16 vCPUs (AMD EPYC).", "r²SCAN single point in our DFT code (81 atoms): 272 s on 16 vCPUs (AMD EPYC)."]}